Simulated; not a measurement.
{"formula": "Zr5Pb3", "space_group": "P6_3/mcm", "property": "relaxed structure and ground state", "method": {"name": "BEEF-vdW", "program": "VASP 6.6.1", "in_general": "The crystal is relaxed with density functional theory in VASP, a plane-wave PAW code, using BEEF-vdW, a nonlocal van der Waals functional that was trained on molecules, solids and surfaces, with spin. DFT starts from a learned potential's guess (PET-MAD or PET-OMat) where that lies near the starting structure, and from the starting structure too where the guess goes far. A few collinear magnetic orders are tried wherever a moment survives, and the relaxation keeps the starting symmetry unless such an order lowers it. All this is at 0 K, for perfectly ordered crystals, without zero-point energy, spin–orbit coupling or a Hubbard U. VASP gives the energies, forces and stresses, and our own optimiser moves the atoms and the cell, with the stress corrected for the finite cutoff."}, "structure": {"cell": {"a": 8.686, "c": 5.887}, "sites": [["Zr", "4d", "1/3", "2/3", 0], ["Zr", "6g", 0.2434, 0, 0.25], ["Pb", "6g", 0.6078, 0, 0.25]], "relaxed_in": "BEEF-vdW", "starting_structure": "a measured one from the Crystallography Open Database", "before_relaxation": {"space_group": "P6_3/mcm", "cell": {"a": 8.529, "c": 5.852}, "sites": [["Zr", "4d", "1/3", "2/3", 0], ["Zr", "6g", 0.25, 0, 0.25], ["Pb", "6g", 0.61, 0, 0.25]]}}, "values": {"volume_Å3_per_atom": 24.04, "density_g_per_cm3": 9.31, "formation_energy_eV_per_atom": -0.18, "band_gap_eV": 0.0, "magnetic_order": "none"}, "measured": ["Measured at an unlisted temperature: a = 8.529 Å and c = 5.852 Å (Monatshefte für Chemie 84, 169, 1953; COD 1522609). The relaxed volume is 4.3% larger. In the measured cell, the relaxed fractional coordinates put every atom within 0.06 Å of its measured place."], "notes_on_the_results": {"notes": ["Relaxed Zr₅Pb₃: space group P6_3/mcm, 16 atoms in the primitive cell, 24.04 Å³ per atom, 9.31 g/cm³", "Neighbours: Zr1 has 8 Zr (2 at 2.94 and 6 at 3.66 Å) and 6 Pb at 3.05 Å. Zr2 has 5 Pb (2 at 2.98, 1 at 3.17 and 2 at 3.21 Å) and 10 Zr (4 at 3.62 and 6 at 3.66 Å). Pb has 9 Zr at 2.98 to 3.21 Å and 2 Pb at 3.49 Å.", "Formation energy: −0.180 eV per atom, from hcp Zr (space group P6_3/mmc) and fcc Pb (space group Fm-3m).", "Magnetism: no moments. No lower state came from starting with parallel spins. The first, coarse run had moments, which died in the relaxation.", "Band gap (BEEF-vdW): none, so it is a metal. The density of states at the Fermi level, averaged over about 0.1 eV, is 0.68 per eV per atom."]}, "run_times": {"this_calculation": ["VASP, BEEF-vdW single point, 4 runs (16 atoms): from 95 s (3×3×3 k-mesh, spin-polarised, light settings) to 3.0 min (175 k-points) on 32 vCPUs, summing to 9.0 min.", "The learned potential PET-OMat, finite-difference Hessian to precondition DFT's relaxation, 3 runs (16 atoms): 7 to 10 s each on 4 vCPUs (AMD EPYC), summing to 27 s.", "VASP, BEEF-vdW relaxation, 3 runs (16 atoms, 3 steps): from 5.0 min to 10 min (both of those: 80 k-points, spin-polarised) on 32 vCPUs, summing to 25 min.", "VASP, BEEF-vdW single point with band energies (16 atoms, 175 k-points, bands at 47 k-points): 7.6 min on 32 vCPUs (AMD EPYC).", "Together these used 22 vCPU-hours."]}}